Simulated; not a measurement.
{"formula": "Mg3CoRh2Sn3", "space_group": "P-62m", "property": "Mössbauer parameters", "of": {"nucleus": "119Sn"}, "method": {"name": "r²SCAN", "program": "dft", "known_error": "In our tests its isomer shifts missed 27 measured ones by 0.12 mm/s on average, and its splittings were typically a quarter off, and too large for tin(II)."}, "notes": ["The parameters are for atoms at rest. Velocities are for the γ ray of 23.87 keV. The splitting has the sign of eQVzz, for the excited level's tabulated quadrupole moment Q of −132 mb (Stone, IAEA, INDC(NDS)-0833, 2021).", "The hyperfine field rests on the calculated magnetic order, leaves out its orbital and dipolar parts, and isn't given as a value. At Sb in Pd₂MnSb it was 15% too large (Phys. Rev. C 13, OSTI 7362589).", "The isomer shift is against CaSnO₃ or SnO₂, from the density at the nucleus by a straight line that is fitted to the measured shifts of 27 sites. How well it ranks similar crystals hasn't been tested.", "Spin–orbit coupling is left out, which can move the gradients at and beside Sn. In our tests it moved some heavy elements' by next to nothing, and Bi's in Bi₂Se₃ by over half.", "The gradients are those of the magnetic state, whose order, uneven filling of the orbitals or slight distortion can give a site a gradient or an asymmetry that the structure's symmetry forbids.", "The remaining notes are on the crystal's structure and ground state.", "r²SCAN puts the magnetic metals Cr, Fe and Co too low in energy beside many of their compounds, so one that has been made can seem unstable, most of all where that element is among its competing phases.", "r²SCAN can give a metal moments that are too large, or that the real one lacks, and can choose the wrong order."], "caution": "The crystal's structure or ground state is in some doubt; see the notes after the results.", "structure": {"cell": {"a": 7.45, "c": 3.271}, "sites": [["Mg", "3f", 0.3886, 0, 0], ["Co", "1a", 0, 0, 0], ["Rh", "2d", "1/3", "2/3", 0.5], ["Sn", "3g", 0.7243, 0, 0.5]], "relaxed_in": "r²SCAN", "starting_structure": "a calculated one from the Alexandria database"}, "values": {"sites": {"Sn": {"isomer_shift_mm_per_s": 1.8, "quadrupole_splitting_mm_per_s": -1.06, "Vzz_1e21_V_per_m2": 11.9, "asymmetry": 0.66, "Vzz_axis": "along c", "contact_hyperfine_field_T": null}}}, "ground_state": {"method": "r²SCAN", "program": "dft", "energy_above_hull_meV_per_atom": 72, "magnetic_order": "ferromagnetic", "kind_of_order_is_decided_in_this_method": false}, "notes_on_the_results": {"notes": ["At Sn the calculation gives a contact hyperfine field of +7.3 T, counted as positive along the crystal's net spin moment.", "By Löwdin's projections, Sn's valence shell holds 1.54 s and 3.18 p electrons, of which the p orbital along the axis of Vzz holds 0.94 electrons, and the two across it 1.12 each on average. These counts move charge from anions to cations, so they compare only between sites with like neighbours, and to about 0.03 electron. In our tests an imbalance of under 0.2 electron followed the gradient poorly. In a few test crystals an s electron was worth about +3.6 mm/s of shift, and a p electron −0.4.", "The remaining notes are on the crystal's structure and ground state.", "The magnetic order is undecided, since the lowest states are too close to rank with confidence."]}, "run_times": {"this_property": ["r²SCAN single point with electric field gradients, 2 runs (9 atoms, spin-polarised): 63 s (1,539 k-points) and 73 s (3,025 k-points) on 16 vCPUs (AMD EPYC).", "r²SCAN single point (9 atoms, 720 k-points, spin-polarised): 2.2 min on 4 vCPUs (AMD EPYC).", "Together these used 45 vCPU-minutes."]}}